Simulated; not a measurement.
{"formula": "Ti5Fe4Ir", "space_group": "P4/mmm", "property": "Mössbauer parameters", "of": {"nucleus": "193Ir"}, "method": {"name": "r²SCAN", "program": "dft", "known_error": "These runs use the DFT code's usual PAW data, as the ground state did."}, "notes": ["The hyperfine field rests on the calculated magnetic order, leaves out its orbital and dipolar parts, which can be as large, and isn't given as a value. It has hardly been tested at this nucleus, and may be several times off.", "Spin–orbit coupling is left out, which can move the gradients at and beside Ir. In our tests it moved some heavy elements' by next to nothing, and Bi's in Bi₂Se₃ by over half.", "The gradients are those of the magnetic state, whose order, uneven filling of the orbitals or slight distortion can give a site a gradient or an asymmetry that the structure's symmetry forbids.", "The remaining notes are on the crystal's structure and ground state.", "r²SCAN puts the magnetic metals Cr, Fe and Co too low in energy beside many of their compounds, so one that has been made can seem unstable, most of all where that element is among its competing phases.", "r²SCAN can give a metal moments that are too large, or that the real one lacks, and can choose the wrong order."], "caution": "The crystal's structure or ground state is in some doubt; see the notes after the results.", "values": {"sites": {"Ir": {"isomer_shift_mm_per_s": 1.38, "quadrupole_splitting_mm_per_s": -0.73, "Vzz_1e21_V_per_m2": -4.74, "asymmetry": 0, "Vzz_axis": "along c", "contact_hyperfine_field_T": null}}}, "structure": {"cell": {"a": 3.003, "c": 15.196}, "sites": [["Ti", "1a", 0, 0, 0], ["Ti", "2g", 0, 0, 0.1976], ["Ti", "2g", 0, 0, 0.3917], ["Fe", "2h", 0.5, 0.5, 0.0992], ["Fe", "2h", 0.5, 0.5, 0.2989], ["Ir", "1d", 0.5, 0.5, 0.5]], "relaxed_in": "r²SCAN", "starting_structure": "a calculated one from the Alexandria database"}, "ground_state": {"method": "r²SCAN", "program": "dft", "energy_above_hull_meV_per_atom": 19, "magnetic_order": "ferrimagnetic", "kind_of_order_is_decided_in_this_method": false}, "notes_on_the_results": {"notes": ["The parameters are for atoms at rest. Velocities are for the γ ray of 73 keV. The splitting has the sign of eQVzz, for the ground level's tabulated quadrupole moment Q of +751 mb (Stone, IAEA, INDC(NDS)-0833, 2021).", "At Ir the calculation gives a contact hyperfine field of +25.6 T, counted as positive along the crystal's net spin moment.", "By Löwdin's projections in the DFT code, Ir's d orbitals hold 8.01 electrons, and dxy + dx²−y² − (dxz + dyz)/2 − dz² is 0.00, with z along the axis of Vzz. These counts move charge from anions to cations, so they compare only between sites with like neighbours, and to about 0.03 electron. A positive imbalance makes Vzz more positive, but uneven p orbitals, which aren't counted, often outweigh it.", "The isomer shift is against Ir metal, from the density at the nucleus by a straight line that is fitted to the measured shifts of 7 sites. So few sites make the known error itself unsure, and five of them are complex ions, which we calculated in salts of our own choice.", "The remaining notes are on the crystal's structure and ground state.", "The magnetic order is undecided, since the lowest states are too close to rank with confidence."]}, "run_times": {"this_property": ["r²SCAN single point with electric field gradients (10 atoms, 2,888 k-points, spin-polarised): 82 s on 16 vCPUs (Intel Xeon).", "r²SCAN single point with electric field gradients on a coarser k-mesh as a check (10 atoms, 1,350 k-points, spin-polarised): 3.3 min on 4 vCPUs (Intel Xeon).", "r²SCAN single point (10 atoms, 676 k-points, spin-polarised): 3.0 min on 16 vCPUs (AMD EPYC).", "Together these used 83 vCPU-minutes."]}}